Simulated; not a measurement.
{"material": "amorphous SiO₂/largely crystalline HfO₂ with an oxide layer of 75% La and 25% Dy", "family": "dipole layers between amorphous silica and largely crystalline hafnia", "design": {"dopant": "La", "codopant": "Dy", "share": 25}, "added_cations_1e14_per_cm2": {"Dy": 1.81, "La": 5.44}, "method": "Learned potentials made this structure. NEP89 quenched the two films, and PET-MAD relaxed them, and then, with every mass set to 25 u, melted the middle of the stack at 5000 K, held it at 3200 K for 4.5 ps, cooled it to 1400 K in 9 ps and then to 100 K, and relaxed it. r²SCAN in our DFT code at 500 eV (PAW, Γ point, dipole correction) then relaxed it for up to 12 steps, towards 0.12 eV/Å. Atoms tagged 0 stayed where the potentials put them, and those tagged 2 moved as one body. The undoped stacks' and crystalline oxides' values were calculated beforehand in our DFT code, with the same PAW files. A threshold shift is the vacuum step of a blank, which is the same stack with a layer of HfO₂, less this stack's. The learned potential is poor for open 4f shells, so it melted Y in place of Dy, and only the DFT relaxation tells the two apart. There Dy is trivalent, with its 4f electrons held in the core, so their levels are left out of the gap.", "check_against_measurements": "This method missed its check: for six elements, differences between mean shifts were 0.32 V off, where 0.25 was allowed and predicting no change gives 0.44. That supports a large change's direction, and not its size. The other quantities are unchecked. Measured with Dy alone, in other stacks: about −0.25 V from a 1 nm cap, of which an unknown share reached the interface (Van Elshocht et al., Journal of Vacuum Science and Technology B 27, 209, 2009).", "limits": "There is no silicon channel, gate metal or fixed charge, and the layer was put at the interface by hand. The potentials have no explicit long-range electrostatics. PET-MAD's energies favour large dipoles more than r²SCAN's do, so it probably exaggerates differences between layers. The slab's free faces can set its gap. The melt's height is fixed by an assumed volume for each oxide, which the added thickness mostly repeats.", "note": "This is one small glass. Its step scatters from glass to glass by 0.6 to 1.2 V, depending on the layer, so only the mean of many is a prediction. A state's shares are as our DFT code divides it among the atoms, and another division would give other shares.", "caution": "Some of these results are doubtful; see the notes after them.", "zero_of_the_shifts": "The blank only adds HfO₂ to HfO₂, which should shift nothing, yet its vacuum step lies 0.26 ± 0.05 V from that of the stack with no layer, for an unknown cause. So the zero of these shifts is unsure by about that much, and those from the blank were mostly more negative than the measured ones.", "threshold_shift_of_all_cells_V": {"mean": -0.62, "standard_error": 0.06, "cells": 127, "mean_from_the_stack_with_no_layer": -0.359}, "r2SCAN": {"vacuum_step_hafnia_less_silica_eV": -0.931, "slab_gap_eV": 4.322, "highest_filled_state_shares": {"Si": 0.0, "O": 0.95, "Hf": 0.04, "La": 0.0, "Dy": 0.0}, "lowest_empty_state_shares": {"Si": 0.03, "O": 0.49, "Hf": 0.03, "La": 0.43, "Dy": 0.02}, "threshold_shift_V": -0.901, "largest_force_left_eV_per_angstrom": 0.084, "dopants": {"Dy": {"effective_coordination_number": 5.2, "oxygen_bond_angstrom": 2.224, "share_of_its_oxygens_on_Si": 0.27, "share_of_its_oxygens_on_Hf": 0.64}, "La": {"effective_coordination_number": 4.65, "oxygen_bond_angstrom": 2.381, "share_of_its_oxygens_on_Si": 0.5, "share_of_its_oxygens_on_Hf": 0.46}}, "Si_O_Si_bridges": 43, "oxygens_on_one_Si": 10, "O_O_bonds": 0}, "structure_from_the_learned_potentials": {"cell_angstrom": [10.5, 10.5, 30.0], "elements": "Si O O O O Si O Si O O O O O O O O Si O O O O Si Si O Si Si Si Si O O O O O O O O O Si O O O Si Si O O O Si O Si Si Si Si O O Si O O O O O O O Si Si O O Si Si O Si O O Hf O O O Hf O O Hf O Hf Hf Hf O O O Hf Hf Hf O O O O O O O O O O O Hf O Hf Hf O O O Hf Hf O Hf O Hf O O O O O Hf Hf O O O O O Hf O O O O Hf Hf O Hf O O O O O O O Hf Hf La O O La O O O O O O O La La La O Dy La O O Dy", "tags": "11111001100110100000000001110111011111111100100110011011011010110000000121211111112121121212121212212222112111111121222221222111221221112222122211111111111111111111", "positions_angstrom": [[1.459, 9.213, 11.524], [5.705, 3.337, 10.878], [8.628, 2.659, 17.317], [2.068, 7.736, 11.266], [4.412, 0.607, 10.5], [8.188, 0.898, 7.03], [1.486, 5.811, 5.382], [4.76, 2.026, 11.386], [10.481, 8.976, 12.217], [5.612, 6.841, 7.378], [10.018, 4.666, 8.641], [7.941, 4.847, 11.381], [3.326, 2.749, 11.714], [2.063, 1.444, 8.002], [8.789, 9.34, 10.454], [3.98, 1.221, 6.053], [5.26, 0.381, 6.624], [0.76, 6.857, 7.697], [5.217, 0.581, 8.224], [10.128, 4.132, 6.134], [8.543, 2.496, 7.357], [6.962, 6.324, 8.177], [1.515, 7.2, 6.291], [6.756, 0.891, 6.218], [4.861, 9.972, 9.332], [1.53, 6.218, 11.262], [10.427, 2.039, 11.546], [2.224, 2.574, 15.351], [9.312, 0.175, 6.056], [6.03, 1.824, 15.696], [8.271, 7.394, 12.054], [2.393, 5.33, 12.296], [3.102, 7.544, 6.504], [2.296, 9.682, 12.879], [6.361, 4.086, 18.846], [2.376, 3.557, 14.071], [6.213, 9.302, 9.994], [1.374, 0.175, 13.824], [1.565, 10.117, 10.174], [0.103, 1.62, 9.918], [6.382, 5.505, 9.44], [8.234, 5.649, 14.854], [1.259, 4.335, 6.095], [4.125, 8.691, 8.639], [1.834, 5.624, 9.814], [7.865, 5.227, 7.311], [2.407, 1.551, 6.371], [5.622, 5.956, 11.956], [8.97, 5.893, 12.05], [0.943, 5.465, 8.518], [9.067, 4.085, 7.39], [7.701, 9.17, 9.305], [9.293, 6.07, 16.052], [0.387, 9.993, 7.921], [8.878, 8.948, 12.012], [7.862, 9.72, 12.988], [1.448, 0.438, 5.675], [8.911, 2.116, 11.998], [3.635, 0.904, 18.905], [7.754, 7.709, 8.61], [5.492, 1.458, 12.698], [8.077, 10.421, 8.376], [6.322, 4.899, 10.957], [2.253, 3.71, 12.453], [0.643, 8.482, 5.738], [5.111, 9.277, 6.299], [0.287, 9.986, 6.298], [4.492, 8.036, 7.182], [2.027, 2.975, 5.638], [0.948, 0.635, 8.922], [1.867, 4.512, 7.598], [0.803, 3.406, 11.776], [8.518, 9.649, 23.08], [6.111, 2.597, 20.791], [4.638, 9.642, 24.566], [6.38, 0.953, 18.848], [10.317, 0.856, 20.577], [0.67, 1.084, 12.679], [7.195, 6.891, 14.602], [2.355, 5.944, 19.06], [8.495, 7.788, 19.052], [4.824, 7.968, 20.38], [0.684, 0.888, 24.177], [2.232, 9.642, 19.099], [7.403, 0.9, 22.797], [8.851, 6.108, 20.979], [8.928, 0.791, 19.127], [5.935, 0.895, 24.19], [7.489, 6.018, 19.077], [3.275, 6.133, 23.086], [3.554, 9.648, 20.849], [1.829, 9.635, 24.604], [5.905, 8.441, 18.577], [4.638, 6.137, 24.568], [0.822, 6.221, 20.346], [1.83, 6.132, 24.605], [0.922, 2.602, 20.804], [7.083, 6.149, 24.618], [1.833, 2.634, 24.604], [3.568, 6.044, 20.918], [4.688, 4.393, 22.602], [0.686, 7.886, 24.181], [4.684, 0.89, 22.605], [0.685, 4.385, 24.18], [2.346, 2.566, 19.311], [3.573, 2.631, 20.926], [4.641, 2.645, 24.559], [8.958, 4.587, 18.947], [7.676, 2.543, 19.21], [10.054, 7.928, 20.414], [1.043, 4.115, 18.853], [5.013, 0.881, 20.485], [2.418, 9.579, 17.056], [10.228, 4.425, 20.539], [9.931, 0.9, 22.593], [6.019, 6.196, 20.414], [9.935, 7.894, 22.597], [4.688, 7.885, 22.608], [9.888, 9.649, 24.551], [5.934, 4.395, 24.192], [8.521, 6.149, 23.086], [1.051, 0.981, 18.8], [7.406, 7.897, 22.8], [7.084, 2.646, 24.612], [7.08, 9.646, 24.61], [8.8, 9.591, 20.934], [4.983, 4.341, 20.496], [6.091, 9.65, 20.759], [2.157, 0.885, 22.789], [9.889, 6.143, 24.559], [8.86, 2.722, 20.883], [8.519, 2.65, 23.082], [3.274, 9.636, 23.087], [0.863, 9.636, 20.721], [7.504, 9.671, 19.21], [3.254, 7.788, 19.034], [9.932, 4.397, 22.596], [2.161, 7.884, 22.796], [7.405, 4.402, 22.802], [2.157, 4.385, 22.791], [3.632, 4.299, 18.926], [9.891, 2.645, 24.553], [5.936, 7.892, 24.195], [3.273, 2.637, 23.082], [0.852, 7.988, 16.371], [1.613, 6.036, 17.171], [0.543, 8.431, 18.58], [5.702, 3.886, 16.526], [8.097, 9.692, 17.131], [5.358, 9.001, 15.103], [3.375, 2.722, 16.468], [6.697, 6.06, 17.264], [7.461, 4.227, 14.989], [9.257, 5.494, 13.58], [2.469, 1.053, 14.713], [4.41, 0.326, 16.342], [7.409, 1.751, 13.685], [5.939, 8.036, 13.008], [0.374, 10.027, 14.915], [10.223, 4.357, 17.056], [9.859, 0.751, 16.936], [10.416, 6.144, 11.388], [0.737, 2.682, 15.994], [6.776, 8.083, 16.467]]}, "structure_after_r2SCAN": {"cell_angstrom": [10.5, 10.5, 30.0], "elements": "Si O O O O Si O Si O O O O O O O O Si O O O O Si Si O Si Si Si Si O O O O O O O O O Si O O O Si Si O O O Si O Si Si Si Si O O Si O O O O O O O Si Si O O Si Si O Si O O Hf O O O Hf O O Hf O Hf Hf Hf O O O Hf Hf Hf O O O O O O O O O O O Hf O Hf Hf O O O Hf Hf O Hf O Hf O O O O O Hf Hf O O O O O Hf O O O O Hf Hf O Hf O O O O O O O Hf Hf La O O La O O O O O O O La La La O Dy La O O Dy", "tags": "11111001100110100000000001110111011111111100100110011011011010110000000121211111112121121212121212212222112111111121222221222111221221112222122211111111111111111111", "positions_angstrom": [[1.533, 9.048, 11.343], [5.76, 3.189, 10.654], [8.757, 2.069, 17.008], [2.159, 7.581, 11.078], [4.377, 0.563, 10.485], [8.188, 0.898, 7.03], [1.486, 5.811, 5.382], [4.828, 1.966, 11.32], [10.58, 8.732, 12.047], [5.612, 6.841, 7.378], [10.018, 4.666, 8.641], [8.024, 4.695, 11.103], [3.434, 2.742, 11.695], [2.063, 1.444, 8.002], [8.796, 9.324, 10.447], [3.98, 1.221, 6.053], [5.26, 0.381, 6.624], [0.76, 6.857, 7.697], [5.217, 0.581, 8.224], [10.128, 4.132, 6.134], [8.543, 2.496, 7.357], [6.962, 6.324, 8.177], [1.515, 7.2, 6.291], [6.756, 0.891, 6.218], [4.861, 9.972, 9.332], [1.601, 6.074, 11.197], [10.465, 1.918, 11.586], [2.24, 2.203, 15.228], [9.312, 0.175, 6.056], [5.95, 1.552, 15.597], [8.35, 7.21, 11.88], [2.375, 5.24, 12.354], [3.102, 7.544, 6.504], [2.415, 9.507, 12.651], [6.519, 3.526, 18.546], [2.567, 3.355, 14.112], [6.219, 9.299, 9.982], [1.476, -0.109, 13.652], [1.609, 10.049, 10.076], [0.124, 1.582, 9.944], [6.331, 5.503, 9.402], [8.346, 5.248, 14.638], [1.259, 4.335, 6.095], [4.125, 8.691, 8.639], [1.925, 5.446, 9.774], [7.865, 5.227, 7.311], [2.407, 1.551, 6.371], [5.7, 5.639, 11.955], [9.035, 5.699, 11.844], [0.943, 5.465, 8.518], [9.067, 4.085, 7.39], [7.707, 9.172, 9.302], [9.424, 5.64, 15.825], [0.387, 9.993, 7.921], [8.971, 8.76, 11.941], [8.018, 9.471, 13.012], [1.448, 0.438, 5.675], [8.957, 2.039, 12.027], [3.815, 0.267, 18.576], [7.754, 7.709, 8.61], [5.605, 1.428, 12.605], [8.077, 10.421, 8.376], [6.382, 4.716, 10.83], [2.339, 3.599, 12.5], [0.643, 8.482, 5.738], [5.111, 9.277, 6.299], [0.287, 9.986, 6.298], [4.492, 8.036, 7.182], [2.027, 2.975, 5.638], [0.948, 0.635, 8.922], [1.867, 4.512, 7.598], [0.88, 3.237, 11.896], [8.741, 9.04, 22.754], [6.304, 1.999, 20.469], [4.86, 9.033, 24.24], [6.549, 0.331, 18.55], [10.533, 0.287, 20.253], [0.665, 0.837, 12.616], [7.292, 6.468, 14.398], [2.505, 5.381, 18.731], [8.683, 7.201, 18.751], [5.012, 7.363, 20.088], [0.906, 0.278, 23.851], [2.415, 9.022, 18.794], [7.626, 0.291, 22.471], [9.037, 5.506, 20.658], [9.089, 0.211, 18.861], [6.157, 0.286, 23.864], [7.671, 5.443, 18.826], [3.498, 5.524, 22.76], [3.745, 9.045, 20.53], [2.051, 9.026, 24.278], [6.091, 7.844, 18.341], [4.86, 5.527, 24.242], [1.006, 5.604, 20.055], [2.052, 5.523, 24.279], [1.129, 2.02, 20.428], [7.305, 5.539, 24.292], [2.055, 2.024, 24.278], [3.749, 5.447, 20.6], [4.91, 3.783, 22.276], [0.908, 7.276, 23.855], [4.906, 0.281, 22.279], [0.907, 3.776, 23.854], [2.549, 1.994, 18.86], [3.764, 2.044, 20.533], [4.863, 2.035, 24.233], [9.103, 3.988, 18.652], [7.825, 1.944, 18.892], [10.254, 7.316, 20.101], [1.193, 3.542, 18.492], [5.193, 0.283, 20.166], [2.575, 8.985, 16.747], [10.423, 3.802, 20.211], [10.153, 0.29, 22.267], [6.21, 5.601, 20.152], [10.157, 7.284, 22.271], [4.91, 7.275, 22.282], [10.11, 9.039, 24.225], [6.157, 3.786, 23.866], [8.743, 5.539, 22.76], [1.232, 0.377, 18.455], [7.628, 7.287, 22.474], [7.306, 2.037, 24.286], [7.303, 9.037, 24.284], [9.009, 8.977, 20.629], [5.149, 3.75, 20.178], [6.287, 9.062, 20.499], [2.379, 0.276, 22.463], [10.111, 5.534, 24.233], [9.053, 2.128, 20.56], [8.741, 2.04, 22.756], [3.496, 9.027, 22.761], [1.055, 9.046, 20.393], [7.699, 9.088, 18.975], [3.463, 7.187, 18.713], [10.155, 3.788, 22.27], [2.384, 7.274, 22.47], [7.628, 3.793, 22.476], [2.38, 3.775, 22.465], [3.833, 3.791, 18.573], [10.114, 2.036, 24.227], [6.159, 7.283, 23.869], [3.496, 2.027, 22.756], [0.997, 7.4, 16.047], [1.783, 5.463, 16.832], [0.769, 7.754, 18.295], [5.647, 3.61, 16.326], [8.285, 9.132, 16.88], [5.468, 8.574, 14.953], [3.164, 2.201, 16.552], [6.844, 5.546, 17.014], [7.613, 3.814, 14.807], [9.335, 5.195, 13.335], [2.595, 0.757, 14.508], [4.471, -0.132, 16.149], [7.506, 1.483, 13.7], [6.037, 7.73, 12.871], [0.552, 9.6, 14.699], [10.272, 3.833, 16.769], [10.008, 0.187, 16.662], [10.485, 6.007, 11.219], [0.67, 2.212, 15.591], [6.911, 7.6, 16.271]]}, "notes_on_the_results": {"known_limit": "Where our DFT code holds a lanthanide's 4f shell in the core, it uses pslibrary's PAW files with an added f projector. That projector was set by agreement with VASP, so a repeat in VASP isn't wholly independent. "}, "run_times": ["melt and quench of 2 cells with the learned potential PET-MAD, 64 runs (164 atoms): 2,838 to 6,521 s each on 4 vCPUs (AMD EPYC, Intel Xeon).", "r²SCAN relaxation in our DFT code, 127 runs (164 atoms): 148 to 838 s each on 16 vCPUs (AMD EPYC, Intel Xeon).", "HSE06 single point in our DFT code, 4 runs (164 atoms): 502 to 893 s each on 16 vCPUs (AMD EPYC, Intel Xeon)."]}